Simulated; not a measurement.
{"formula": "CaHfS3", "space_group": "Pnma", "property": "surface energy and band edges", "of": {"face": "(1 0 0)", "termination": "2 S, with Ca at 0.70 Å beneath it as cut"}, "method": {"name": "r²SCAN on a slab, with HSE06 for the band edges that are marked so", "program": "dft", "known_error": "In our tests on ten faces, ionisation energies were on average 0.4 eV off in HSE06 and 0.8 in r²SCAN, and up to 1.1 and 1.7 too low (MgO), and seven faces' affinities 0.3 and 0.4 eV off on average, and up to 0.9 and 1.2; the surface energy is untested."}, "notes": ["The cut breaks 9.6 Ca–S (2.82 to 3.00 Å) and 6.4 Hf–S (2.54 Å) bonds per nm², for the two new faces together.", "The slab is bare and stoichiometric. A learned potential (PET-OMat) chose its cut and starting positions, from which r²SCAN relaxed it, with its middle held. A reconstruction may have been missed.", "The values leave out spin–orbit coupling.", "The remaining notes are on the crystal's structure and ground state.", "The gap in r²SCAN is typically 20 to 30% too narrow, by our tests."], "values": {"surface_energy_J_per_m2": 0.73, "ionisation_energy_eV": 6.3, "electron_affinity_eV": 4.48, "ionisation_energy_hse06_eV": 6.64, "electron_affinity_hse06_eV": 4.31, "gap_at_face_eV": 1.83, "tensile_surface_stress_averaged_over_directions_N_per_m": 0.6, "outer_atoms_move_out_from_slab_middle_A": {"S": -0.16}}, "structure": {"cell": {"a": 6.999, "b": 9.562, "c": 6.533}, "sites": [["Ca", "4c", 0.0908, 0.25, 0.4681], ["Hf", "4a", 0, 0, 0], ["S", "4c", 0.4672, 0.25, 0.622], ["S", "8d", 0.1911, 0.5616, 0.6841]], "relaxed_in": "r²SCAN", "starting_structure": "a calculated one from the Materials Project", "slab": {"atoms": 60, "thickness_A": 21.0, "surface_cell": {"a": 6.53, "b": 9.56, "gamma": 90.0}}}, "ground_state": {"method": "r²SCAN", "program": "dft", "energy_above_hull_meV_per_atom": 30, "magnetic_order": "none"}, "run_times": {"this_property": ["The learned potential PET-OMat, first guess at the structure, which DFT may not use (20 atoms): 6 s on 4 vCPUs (AMD EPYC).", "The learned potential PET-OMat, screening and relaxations of candidate slabs, 3 runs (at most 128 atoms): from 40 s (1 face) to 6.0 min (14 faces) on 16 vCPUs, summing to 7.9 min.", "r²SCAN single point, 7 runs (cell with vacuum): from 21 s (40 atoms, 12 k-points) to 41 s (60 atoms, 12 k-points) on 16 vCPUs (AMD EPYC), summing to 3.6 min.", "r²SCAN single point, 6 runs: from 13 s (20 atoms, 36 k-points) to 39 s (40 atoms, 4 k-points, cell with vacuum) on 4 vCPUs (AMD EPYC), summing to 2.6 min.", "r²SCAN relaxation in a fixed cell, 6 runs (cell with vacuum): from 15 s (40 atoms, 6 k-points, 4 steps) to 39 s (60 atoms, 6 k-points, 7 steps) on 16 vCPUs (AMD EPYC), summing to 2.9 min.", "r²SCAN single point with band energies, 3 runs (60 atoms, cell with vacuum): from 80 s (9 k-points, bands at 14 k-points) to 1.9 min (12 k-points, bands at 16 k-points) on 16 vCPUs (AMD EPYC), summing to 5.0 min.", "r²SCAN single point with band energies, 2 runs (20 atoms, 24 k-points, bands at 1 k-point): 16 to 17 s each on 4 vCPUs (AMD EPYC).", "HSE06 single point with band energies (20 atoms, 24 k-points, bands at 4 k-points): 38 s on 16 vCPUs (AMD EPYC).", "HSE06 single point, 3 runs (40 atoms, 4 k-points, cell with vacuum): 50 to 76 s each on 16 vCPUs (AMD EPYC), summing to 3.2 min.", "Together these used 6.4 vCPU-hours.", "These runs were for 3 cuts of its faces together."]}}